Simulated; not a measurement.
{"formula": "Ba3MgNb2O9", "space_group": "P-3m1", "property": "point defect", "of": {"defect": "W on Nb's site"}, "method": {"name": "HSE06 supercell at one k-point, with the atoms held where r²SCAN left them after a search in PBEsol, and corrected for its size", "program": "VASP 6.6.1, with our DFT code for the band gap and the permittivities, and pydefect 0.10.1 for the correction", "known_error": "Twenty donors' levels were 0.13 eV from measured ones on average, but the eight deeper than 0.1 eV were 0.3 off and the worst 1.2."}, "notes": ["Charges from +1 to −1 were calculated, in a supercell of 90 atoms whose images lie 10.0 Å apart. There, at one mean-value k-point, away from Γ, VASP relaxed nine defect structures with PBEsol, and then, with r²SCAN, the best at each charge that the defect held. A relaxation stops, often at its first step in the second functional, once it is predicted to gain under 4 meV more in the first or 8 meV in the second, and that gain is counted. One that runs out of steps may have up to 50 meV left. The size correction (after Kumagai and Oba) uses a static permittivity of 27 to 45 by axis.", "Where W has a partly filled d or f shell, its levels are less sure, since its structures and spins are r²SCAN's, and a hybrid too can misplace such a shell.", "Each charge's spin was chosen in PBEsol, at a k-point that splits degenerate levels, so a higher one may be the true one. Only the nearest neighbours are listed, so longer bonds may be left out.", "The remaining notes are on the crystal's structure and ground state.", "In a wide-gap oxide of Ti, V, Nb, Ta, Mo or W, the gap in r²SCAN is typically 0 to 15% below the measured edge of absorption, by our tests."], "caution": "Some of these results are doubtful; see the notes after them.", "structure": {"cell": {"a": 5.785, "c": 7.1}, "sites": [["Ba", "1a", 0, 0, 0], ["Ba", "2d", "1/3", "2/3", 0.3331], ["Mg", "1b", 0, 0, 0.5], ["Nb", "2d", "1/3", "2/3", 0.8212], ["O", "3e", 0.5, 0, 0], ["O", "6i", 0.1718, 0.8282, 0.6745]], "relaxed_in": "r²SCAN", "starting_structure": "a measured one from the Crystallography Open Database"}, "values": {"host_band_gap_eV": 4.27, "stable_charges": [1, 0, -1], "transition_levels": [{"charges": "+1/0", "above_valence_band_eV": 3.65, "below_conduction_band_eV": 0.62}, {"charges": "0/-1", "above_valence_band_eV": 4.23, "below_conduction_band_eV": 0.05}]}, "ground_state": {"method": "r²SCAN", "program": "our DFT code", "energy_above_hull_meV_per_atom": 0, "magnetic_order": "none"}, "notes_on_the_results": {"notes": ["VASP then ran HSE06 on four of the defect's structures and on the perfect cell, with the atoms held. Those are the states that were stable in r²SCAN or might become so, and the hybrid hasn't tested any other charge. The valence-band top is the perfect cell's highest level, moved by r²SCAN's step from its k-point to the true top, and the gap of 4.3 eV is HSE06's by our DFT code.", "As the Fermi level rises through the gap, the defect's charge goes from +1 to 0, then −1. (+1/0) lies 3.65 eV above the valence-band top and 0.62 eV below the conduction-band bottom. (0/−1) lies 4.23 eV above the valence-band top and 0.05 eV below the conduction-band bottom.", "Counting from the valence-band top, the study from r²SCAN's energies, in the same gap, has (+1/0) at 3.53 eV; (0/−1) unsettled at 4.17 eV. That study's energy at a charge of 0 isn't plain r²SCAN's, whose self-interaction tends to spread a carrier. The trapped electron's energy is taken from its orbital, as calculated in the same structure without that carrier.", "At a charge of +1, it has 6 O at 1.89 to 2.00 Å, where Nb had 6 O at 1.92 to 2.10 Å. At a charge of 0, with one unpaired electron and 74% of the atoms' spin on one W, it has 6 O at 1.88 to 2.08 Å, where Nb had 6 O at 1.92 to 2.10 Å. At a charge of −1, with two unpaired electrons and 50% of the atoms' spin on one W, it has 6 O at 1.92 to 2.04 Å, where Nb had 6 O at 1.92 to 2.10 Å.", "At a charge of −1, HSE06 leaves a force of 1.0 eV/Å, net of any in the perfect cell, on an atom, so that state might gain up to some tenths of an eV by relaxing. With self-interaction taken out, the study in r²SCAN traps an electron 0.74 eV from the conduction-band bottom, at a charge of 0. Methods can differ by half an eV or more on such a carrier, even on one structure.", "The level (0/−1) lies so near the conduction-band bottom that the charge −1 may not be stable. In such a compound of Nb, HSE06's gap may be too wide as well as too narrow, and the levels' depths err with it."]}, "run_times": {"this_property": ["Our DFT code, r²SCAN single point (15 atoms, 4×4×4 k-mesh): 8 s on 4 vCPUs (AMD EPYC).", "Our DFT code, HSE06 single point with band energies (15 atoms, 36 k-points, bands at 2 k-points): 39 s on 16 vCPUs (AMD EPYC).", "Our DFT code, r²SCAN single point with band energies (15 atoms, 100 k-points, bands at 4 k-points): 9 s on 4 vCPUs (AMD EPYC).", "Our DFT code, r²SCAN DFPT Γ-point phonons, permittivity and Born charges with their ground state (15 atoms, 4×4×4 k-mesh, further k-points of its own for the field's response): 44 s on 16 vCPUs (Intel Xeon).", "pydefect, finite-size charge corrections, 15 runs: 2 to 4 s each on 4 vCPUs, summing to 43 s.", "Its runs, timed or not, include those on the perfect crystal, and the semilocal search for the defect's structures."]}}